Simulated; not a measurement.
{"formula": "MgZn3Se4", "space_group": "P-43m", "property": "a dopant's or impurity's charge states, levels and formation energy", "of": {"defect": "interstitial Ti"}, "series": ["Guests between the atoms in MgZn3Se4 (P-43m)", "Ti between the atoms in different crystals"], "results": {"r²SCAN": {"method": {"name": "r²SCAN supercell at one k-point, searched from several starting structures in PBEsol, corrected for its size, and set against HSE06's band edges, with the energies of the states that are stable or nearly so from a larger supercell of 96 atoms", "program": "VASP 6.6.1 for the supercells and the alignment of the band edges, and our DFT code for the host's permittivities, gap in HSE06 and competing phases, with our own scripts for the search, the relaxations and the size correction", "known_error": "As it's run here, against 10 measured levels of interstitials (all in Si or Ge), this method was 0.08 eV off on average, or 7% of the gap (18% at worst), where guessing mid-gap is 27% off. Any that it didn't find in the gap (2) count as at its edge. That passed our mark. The tests of the method as it's run here weren't blind: the calculation, and our rules for which values count, were refined after results on those cases had been seen, though nothing was fitted to them. Formation energies were checked only for 8 interstitial 3d metals in Si, and were 0.43 eV (16%) from measured ones on average, and mostly too low.", "formation_energies": "They are VASP's, all lowered by 0.09 eV, which is our DFT code's difference from it on single points at a charge of +2, each with its own elements. That is because VASP's PAW files here are lighter."}, "values": {"host_band_gap_in_HSE06_eV": 2.64, "stable_charges": [4, 3, 2, 1, 0], "further_charges_may_be_stable": true, "transition_levels": [{"charges": "+4/+3", "above_valence_band_eV": 0.26, "below_conduction_band_eV": 2.38}, {"charges": "+3/+2", "above_valence_band_eV": 0.38, "below_conduction_band_eV": 2.26}, {"charges": "+2/+1", "above_valence_band_eV": 1.58, "below_conduction_band_eV": 1.06}, {"charges": "+1/0", "above_valence_band_eV": null, "below_conduction_band_eV": null}], "formation_energy_with_fermi_level_at_valence_band_top_eV": {"+4": -1.42, "+3": -1.16, "+2": -0.78, "+1": 0.79, "0": null}, "formation_energy_with_fermi_level_in_mid_gap_eV": 1.86, "growth_for_these_energies": {"favours_the_defect": "most", "chemical_potentials_from_elements_at_0_K_eV": {"Ti": -0.95}, "in_equilibrium_with": ["the phases into which the crystal would decompose, in its place", "solid TiZn₁₆ from the Materials Project", "solid ZnSe from the Materials Project", "solid Ti₃Se₄ from the Materials Project"]}, "unpaired_electrons": {"+4": 0, "+3": 1, "+2": 2, "+1": 3}, "capture_of_a_carrier": {"charge_before": 1, "captures": "hole", "zero_phonon_line_eV": 1.58, "relaxation_energy_eV": 0.3, "mean_phonon_energy_meV": 25, "huang_rhys_factor": 11.9, "classical_barrier_to_nonradiative_capture_eV": 1.36, "emission_peak_if_radiative_eV": 1.28, "emission_width_at_300_K_eV": 0.3}}, "bader_charges": {"method": "Bader's partition of r²SCAN's density in our DFT code, on VASP's structures and spins, in units of e. They are usually much smaller than formal charges.", "by_the_cell's_charge": {"+4": {"guest": 1.66, "nearest_neighbours": [{"element": "Se", "count": 4, "mean_charge": -0.95, "in_the_perfect_crystal": -1.04}]}, "+3": {"guest": 1.5, "nearest_neighbours": [{"element": "Se", "count": 4, "mean_charge": -1.04, "in_the_perfect_crystal": -1.04}]}, "+2": {"guest": 1.31, "nearest_neighbours": [{"element": "Mg", "count": 1, "mean_charge": 1.64, "in_the_perfect_crystal": 1.64}, {"element": "Zn", "count": 3, "mean_charge": 0.78, "in_the_perfect_crystal": 0.84}, {"element": "Se", "count": 6, "mean_charge": -1.06, "in_the_perfect_crystal": -1.04}]}, "+1": {"guest": 1.04, "nearest_neighbours": [{"element": "Mg", "count": 1, "mean_charge": 1.64, "in_the_perfect_crystal": 1.64}, {"element": "Zn", "count": 3, "mean_charge": 0.74, "in_the_perfect_crystal": 0.84}, {"element": "Se", "count": 6, "mean_charge": -1.08, "in_the_perfect_crystal": -1.04}]}}}, "second_code": {"method": "Our DFT code repeated the stable states in r²SCAN as single points on VASP's structures and spins, with its own PAW files and its own energies of the elements. It then searched each for a lower electronic state, with the spin free and the atoms held. The structures, the band edges, any change in a larger supercell and any hydrogen-like estimate are taken from the first calculation, so those aren't checked.", "levels_above_valence_band": {"(+4/+3)": {"VASP_eV": 0.26, "dft_eV": 0.25, "difference_as_percent_of_the_gap": -0.3}, "(+3/+2)": {"VASP_eV": 0.38, "dft_eV": 0.39, "difference_as_percent_of_the_gap": 0.3}, "(+2/+1)": {"VASP_eV": 1.58, "dft_eV": 1.6, "difference_as_percent_of_the_gap": 1.0}}, "formation_energy_from_the_elements_in_mid_gap": {"VASP_eV": 0.99, "dft_eV": 0.9, "difference_as_percent": -8.7}, "search_by_charge": {"+4": "It found no state more than 0.05 eV lower.", "+3": "It found no state more than 0.05 eV lower.", "+2": "It found no state more than 0.05 eV lower.", "+1": "It found no state more than 0.05 eV lower."}}, "g0w0": {"method": "Our DFT code ran G₀W₀ from r²SCAN, without spin–orbit coupling, on the host's own cell, with a k-mesh of 3×3×3, and on the defect's closed shells, with the supercell's 48 sites and one k-point. A closed shell's quasiparticle gives the level with the atoms held, and our own code corrects that for the cell's size, taking its charge as a point. VASP's energy of the relaxation that follows is added where an electron leaves, and subtracted where one arrives. A level that takes several electrons at once is the mean of its steps. These levels weren't converged in the cell's size or checked against measurements, and a d or f level can depend strongly on the functional from which G₀W₀ starts.", "host's_gap_eV": 3.07, "levels": {"(+4/+3)": {"r²SCAN's_level_as_percent_of_HSE06's_gap": 10, "G₀W₀'s_level_above_its_valence_band_eV": 0.53, "as_percent_of_its_gap": 17, "steps": [{"from_charge": 4, "to_charge": 3, "G₀W₀'s_level_with_the_atoms_held_eV": 0.8, "r²SCAN's_relaxation_energy_eV": 0.32, "change_in_a_larger_supercell_eV": 0.05}]}}}}, "HSE06": {"method": {"name": "HSE06 supercell at one k-point, with the atoms relaxed from where r²SCAN left them after a search in PBEsol, and also from where the other hybrid did, and corrected for its size, with r²SCAN's changes of energy in a larger supercell of 96 atoms", "program": "Our DFT code, after the semilocal runs in VASP 6.6.1, with our own scripts for the search, the relaxations and the size correction", "known_error": "As it's run here, against 9 measured levels of interstitials (all in Si or Ge), this method was 0.13 eV off on average, or 12% of the gap (28% at worst), where guessing mid-gap is 26% off. Any that it didn't find in the gap (2) count as at its edge. That missed our pass mark, since it lacked over a fifth of the levels. It gave no value for 1 more. The tests of the method as it's run here weren't blind: the calculation, and our rules for which values count, were refined after results on those cases had been seen, though nothing was fitted to them."}, "values": {"host_band_gap_eV": 2.64, "stable_charges": [3, 2, 1, 0], "further_charges_may_be_stable": true, "transition_levels": [{"charges": "+3/+2", "above_valence_band_eV": 0.24, "below_conduction_band_eV": 2.39}, {"charges": "+2/+1", "above_valence_band_eV": 1.76, "below_conduction_band_eV": 0.88}, {"charges": "+1/0", "above_valence_band_eV": null, "below_conduction_band_eV": null}]}}, "DD-RSH-CAM": {"method": {"name": "DD-RSH-CAM supercell at one k-point, with the atoms relaxed from where r²SCAN left them after a search in PBEsol, and corrected for its size, with r²SCAN's changes of energy in a larger supercell of 96 atoms", "program": "Our DFT code, after the semilocal runs in VASP 6.6.1, with our own scripts for the search, the relaxations and the size correction", "known_error": "As it's run here, against 9 measured levels of interstitials (all in Si or Ge), this method was 0.23 eV off on average, or 20% of the gap (54% at worst), and mostly too high, where guessing mid-gap is 26% off. Any that it didn't find in the gap (2) count as at its edge. That missed our pass mark, since it lacked over a fifth of the levels. It gave no value for 1 more. The tests of the method as it's run here weren't blind: the calculation, and our rules for which values count, were refined after results on those cases had been seen, though nothing was fitted to them."}, "values": {"host_band_gap_eV": 3.37, "stable_charges": [3, 2, 1, 0], "further_charges_may_be_stable": true, "transition_levels": [{"charges": "+3/+2", "above_valence_band_eV": 0.3, "below_conduction_band_eV": 3.07}, {"charges": "+2/+1", "above_valence_band_eV": 2.36, "below_conduction_band_eV": 1.01}, {"charges": "+1/0", "above_valence_band_eV": null, "below_conduction_band_eV": null}], "capture_of_a_carrier": {"charge_before": 1, "captures": "hole", "zero_phonon_line_eV": 2.36, "relaxation_energy_eV": 0.3, "mean_phonon_energy_meV": 28, "huang_rhys_factor": 11.0, "classical_barrier_to_nonradiative_capture_eV": 3.47, "emission_peak_if_radiative_eV": 2.06, "emission_width_at_300_K_eV": 0.31}}}}, "formation_energy_from_the_elements_in_mid_gap": {"about": "The guest comes from its element at 0 K, and any atom that it replaces returns to its own, so no compound limits their chemical potentials. The Fermi level is in the middle of HSE06's gap, and each method has its own lowest charge there. The elements have r²SCAN's structures and magnetic orders in each method, but for weak moments and moves worth under 0.05 eV, and any change that r²SCAN found in a larger supercell is added in each. Unless it's noted otherwise, the r²SCAN and rev-vdW-DF2 values are VASP's, shifted by our DFT code's difference from it on single points in r²SCAN. The HSE06 value comes from the same code and supercells as its levels, with no dispersion forces. The rev-vdW-DF2 value comes from single points in VASP on r²SCAN's structures and spins, at each charge within 0.5 eV of the lowest in r²SCAN. HSE06's and rev-vdW-DF2's formation energies haven't been checked against measurements. HSE06's value rests on elemental Ti, and a hybrid is poorly suited to a metal with partly filled d bands.", "r²SCAN": {"program": "VASP, shifted towards our DFT code", "charge": 2, "energy_eV": 0.9}, "HSE06": {"program": "our DFT code", "charge": 2, "energy_eV": 0.48, "by_charge_with_fermi_level_at_valence_band_top_eV": {"+3": -2.4, "+2": -2.15, "+1": -0.4}}, "rev-vdW-DF2": {"program": "VASP, shifted towards our DFT code", "charge": 2, "energy_eV": 1.26}, "agreement": {"on_the_sign": "they agree", "spread_eV": 0.78, "spread_as_percent_of_the_mean_size": 89}}, "explaining_quantities": {"about": "These are for the first supercell, and the charges that came out stable, except those whose energy is only an estimate. Each functional relaxes from the last one's structure, and stops once it's predicted to gain under 8 meV more (16 in r²SCAN, after its first step), so distances may be a few hundredths of an Å off its own minimum, or still the last one's. One k-point can split bonds that should be equal, by as much as 6% for a soft centre in a narrow gap, and so a splitting of that size doesn't show a real distortion. A guest's move off its site may be false too. Orbitals are Kohn–Sham ones at the supercell's one k-point, which misses the band edges, and count from that functional's own valence-band top with no correction for the cell's charge, so they aren't transition levels. The nearest atoms needn't all be bonded.", "host_band_edges_on_r²SCAN's_structure_with_the_mean_potentials_aligned": {"r²SCAN": {"valence_band_top_eV": 0.0, "conduction_band_bottom_eV": 2.12}, "HSE06": {"valence_band_top_eV": -0.35, "conduction_band_bottom_eV": 2.29}}, "host_static_permittivity_in_r²SCAN_principal_values": [8.8, 8.8, 8.8], "r²SCAN": {"moments_and_shares": "within VASP's atomic spheres", "by_charge": {"+4": {"nearest_atoms_Å": {"Se": [2.4, 2.4, 2.4, 2.4]}, "largest_move_of_a_host_atom_Å": 0.43, "the_cell's_moment_μB": 0, "highest_filled_orbital": {"eV": -0.53, "percent_on_the_guest": 0}, "lowest_empty_orbital": {"eV": 1.2, "percent_on_the_guest": 83}}, "+3": {"nearest_atoms_Å": {"Se": [2.48, 2.48, 2.48, 2.48], "Zn": [3.05, 3.06, 3.06, 3.06]}, "largest_move_of_a_host_atom_Å": 0.31, "the_cell's_moment_μB": 1, "moment_on_the_guest_μB": 0.87, "highest_filled_orbital": {"eV": 0.78, "percent_on_the_guest": 80}, "lowest_empty_orbital": {"eV": 1.31, "percent_on_the_guest": 82}}, "+2": {"nearest_atoms_Å": {"Se": [2.72, 2.74, 2.78, 2.86, 2.87, 2.87], "Zn": [2.74, 2.75, 2.77], "Mg": [2.85]}, "largest_move_of_a_host_atom_Å": 0.32, "the_cell's_moment_μB": 2, "moment_on_the_guest_μB": 1.56, "highest_filled_orbital": {"eV": 0.83, "percent_on_the_guest": 80}, "lowest_empty_orbital": {"eV": 1.72, "percent_on_the_guest": 82}}, "+1": {"nearest_atoms_Å": {"Zn": [2.67, 2.68, 2.69], "Se": [2.81, 2.81, 2.82, 2.89, 2.9, 2.9], "Mg": [2.83]}, "largest_move_of_a_host_atom_Å": 0.28, "the_cell's_moment_μB": 3, "moment_on_the_guest_μB": 1.99, "highest_filled_orbital": {"eV": 1.84, "percent_on_the_guest": 76}, "lowest_empty_orbital": {"eV": 3.28, "percent_on_the_guest": 12}}}}, "HSE06": {"moments_and_shares": "Hirshfeld's and Voronoi's, in our DFT code", "by_charge": {"+3": {"nearest_atoms_Å": {"Se": [2.47, 2.47, 2.47, 2.47], "Zn": [3.07, 3.07, 3.07, 3.08]}, "largest_move_of_a_host_atom_Å": 0.31, "the_cell's_moment_μB": 1, "moment_on_the_guest_μB": 0.86, "highest_filled_orbital": {"eV": 0.16, "percent_on_the_guest": 57}, "lowest_empty_orbital": {"eV": 2.29, "percent_on_the_guest": 67}}, "+2": {"nearest_atoms_Å": {"Se": [2.72, 2.73, 2.77, 2.82, 2.84, 2.84], "Zn": [2.77, 2.77, 2.79], "Mg": [2.86]}, "largest_move_of_a_host_atom_Å": 0.33, "the_cell's_moment_μB": 2, "moment_on_the_guest_μB": 1.63, "highest_filled_orbital": {"eV": 0.49, "percent_on_the_guest": 66}, "lowest_empty_orbital": {"eV": 2.84, "percent_on_the_guest": 63}}, "+1": {"nearest_atoms_Å": {"Zn": [2.7, 2.7, 2.71], "Se": [2.78, 2.78, 2.79, 2.86, 2.86, 2.86], "Mg": [2.84]}, "largest_move_of_a_host_atom_Å": 0.29, "the_cell's_moment_μB": 3, "moment_on_the_guest_μB": 2.12, "highest_filled_orbital": {"eV": 1.84, "percent_on_the_guest": 66}, "lowest_empty_orbital": {"eV": 3.88, "percent_on_the_guest": 4}}}}, "DD-RSH-CAM": {"moments_and_shares": "Hirshfeld's and Voronoi's, in our DFT code", "by_charge": {"+3": {"nearest_atoms_Å": {"Se": [2.46, 2.46, 2.46, 2.46]}, "largest_move_of_a_host_atom_Å": 0.29, "the_cell's_moment_μB": 1, "moment_on_the_guest_μB": 0.89, "highest_filled_orbital": {"eV": -0.45, "percent_on_the_guest": 26}, "lowest_empty_orbital": {"eV": 3.01, "percent_on_the_guest": 55}}, "+2": {"nearest_atoms_Å": {"Se": [2.73, 2.74, 2.76, 2.8, 2.82, 2.82], "Zn": [2.79, 2.79, 2.81], "Mg": [2.85]}, "largest_move_of_a_host_atom_Å": 0.35, "the_cell's_moment_μB": 2, "moment_on_the_guest_μB": 1.68, "highest_filled_orbital": {"eV": 0.02, "percent_on_the_guest": 57}, "lowest_empty_orbital": {"eV": 3.88, "percent_on_the_guest": 52}}, "+1": {"nearest_atoms_Å": {"Zn": [2.7, 2.71, 2.71], "Se": [2.79, 2.8, 2.8, 2.85, 2.85, 2.85], "Mg": [2.8]}, "largest_move_of_a_host_atom_Å": 0.28, "the_cell's_moment_μB": 3, "moment_on_the_guest_μB": 2.18, "highest_filled_orbital": {"eV": 1.79, "percent_on_the_guest": 67}, "lowest_empty_orbital": {"eV": 4.63, "percent_on_the_guest": 3}}}}}, "structure": {"host": {"relaxed_in": "r²SCAN", "relaxed_by": "our DFT code", "cell": {"a": 5.738}, "sites": [["Mg", "1a", 0, 0, 0], ["Zn", "3c", 0, 0.5, 0.5], ["Se", "4e", 0.2562, 0.2562, 0.2562]], "starting_structure": "an ordered model of a disordered alloy, made by putting other elements into a structure from the Materials Project or the Crystallography Open Database and relaxing it with the learned potential PET-OMat"}, "defect_in_r²SCAN": {"supercell_vectors_Å": [[-5.738, -5.738, 5.738], [-5.738, 5.738, 5.738], [-5.738, 0.0, -11.475]], "the_16_nearest_atoms_from_the_guest_by_charge_Å": {"+4": [["Se", 1.37, 1.39, -1.39], ["Se", -1.37, 1.38, 1.4], ["Se", -1.37, -1.4, -1.39], ["Se", 1.36, -1.4, 1.39], ["Zn", -0.01, -3.08, -0.01], ["Zn", 0.0, 3.08, 0.01], ["Zn", -0.02, 0.03, -3.1], ["Zn", 0.04, 0.02, 3.1], ["Mg", -3.2, -0.01, 0.01], ["Mg", 3.21, -0.02, 0.0], ["Zn", -2.62, -2.63, 2.65], ["Zn", 2.64, -2.64, -2.64], ["Se", -1.44, 4.25, -1.47], ["Se", 1.45, 4.25, 1.48], ["Se", 1.39, -1.48, -4.3], ["Se", -1.44, 1.5, -4.28]], "+3": [["Se", -1.39, -1.46, -1.44], ["Se", 1.4, 1.45, -1.45], ["Se", 1.39, -1.46, 1.45], ["Se", -1.4, 1.44, 1.46], ["Zn", 0.0, 3.05, 0.01], ["Zn", 0.0, -3.06, 0.0], ["Zn", -0.02, 0.01, -3.06], ["Zn", 0.03, 0.01, 3.06], ["Mg", 3.1, -0.01, 0.0], ["Mg", -3.11, -0.01, 0.01], ["Zn", -2.7, -2.71, 2.72], ["Zn", 2.71, -2.72, -2.71], ["Se", -1.44, 4.26, -1.47], ["Se", 1.44, 4.26, 1.48], ["Se", -1.43, 1.49, -4.28], ["Se", 1.39, -1.49, -4.3]], "+2": [["Se", -2.72, -0.03, -0.01], ["Zn", 1.66, 1.55, 1.52], ["Se", 0.02, -0.04, 2.74], ["Zn", -1.52, 1.58, -1.66], ["Zn", -1.54, -1.69, 1.56], ["Se", 0.01, 2.78, -0.01], ["Mg", 1.64, -1.64, -1.65], ["Se", 0.02, -2.86, -0.01], ["Se", -0.02, -0.04, -2.87], ["Se", 2.87, -0.04, -0.01], ["Se", -2.68, 2.7, 2.67], ["Zn", -1.37, 1.39, 4.27], ["Zn", -4.28, 1.4, 1.36], ["Zn", -1.38, 4.32, 1.37], ["Mg", -4.27, -1.5, -1.49], ["Zn", 1.44, 1.36, -4.35]], "+1": [["Zn", -1.51, -1.61, 1.51], ["Zn", 1.61, 1.51, 1.52], ["Zn", -1.52, 1.51, -1.61], ["Se", 0.02, 2.8, -0.03], ["Se", -2.81, -0.03, -0.03], ["Se", 0.04, -0.03, 2.82], ["Mg", 1.63, -1.64, -1.64], ["Se", 2.89, -0.05, -0.02], ["Se", 0.01, -0.05, -2.9], ["Se", 0.04, -2.9, -0.04], ["Se", -2.69, 2.7, 2.68], ["Zn", -1.37, 1.38, 4.28], ["Zn", -4.29, 1.38, 1.36], ["Zn", -1.37, 4.3, 1.36], ["Zn", 1.45, 1.36, -4.34], ["Mg", -4.28, -1.51, -1.49]]}}}, "notes": {"on all the methods": ["Charges from +4 to −2 were calculated, in a supercell of 48 atoms whose images lie 9.9 Å apart. There, at one mean-value k-point, away from Γ, VASP relaxed 152 defect structures with PBEsol, and then, with r²SCAN, the best at each charge that the defect held. A relaxation stops, often at its first step in the second functional, once it is predicted to gain under 4 meV more in the first or 8 meV in the second (16 after its first step), and that gain is counted. One that runs out of steps may have up to 50 meV left. The size correction (after Kumagai and Oba) uses a static permittivity of 8.8. Of the structures in PBEsol, 88 began from random places, at charges of +4, +3, +2 and +1. An earlier best structure at each such charge was also relaxed further in PBEsol, towards a tolerance of 0.2 meV. Where PBEsol left other forms near the best there, the lowest few were relaxed in r²SCAN too. Last, 14 in PBEsol began from the best structure of a nearby charge, which led to a lower state at a charge of 0. That stage, with its finds carried to nearby charges, lowered the first supercell's own state by 0.11 eV at 0. Since the first supercell's size can decide between close structures, one more of them, at a charge of +3, was relaxed in r²SCAN in a larger one too. No clearly lower state came of that.", "Only its likeliest places and some random ones were calculated, so a lower one may have been missed.", "A guest that takes a host atom's site, and leaves that atom between the others, can count as this defect too, but the search often misses such forms. The values aren't compared with those of the two as separate defects, which may cost less.", "Only the nearest neighbours are listed, so longer bonds may be left out.", "Every value leaves out spin–orbit coupling, which in r²SCAN narrows the host's gap by 0.12 eV (6%).", "The host was relaxed with its symmetry kept. On a coarser k-mesh that both codes took, VASP's gap with the supercell's PAW files differs from our DFT code's in HSE06 by −0.017 eV (−0.7%), and in DD-RSH-CAM by −0.040 eV (−1.2%).", "DD-RSH-CAM's share of exact exchange comes from the electronic permittivity in r²SCAN, and wasn't made self-consistent. Fitted to the screening in the random-phase approximation on r²SCAN's bands, its inverse range is 1.21 Å⁻¹.", "The search can still miss a lower structure. In 91 settled defects of a random sample, twelve further random starting structures at each charge that they held lowered the least energy at some Fermi level by over 0.1 eV in 11, in r²SCAN's first supercell. The median of those falls was 0.4 eV (17% of the gap), and the largest 1.9 eV. Counting unstable charges too, 27 of 424 states fell by over 0.1 eV. This record's search had one more round than was tested there, and how often that still misses a structure wasn't measured.", "At a charge of 0, the search's last stage replaced its earlier state, for a gain of under 0.5 eV. That earlier state could still be the lower in a larger supercell or a hybrid.", "To scale any error here, 0.1 eV is 3.8% of this crystal's gap in HSE06. The tests and other runs of ours that the methods' notes cite mostly used earlier builds of the programs."], "on r²SCAN": ["Aligned by the mean electrostatic potential, HSE06's valence-band top lies 0.35 eV below r²SCAN's, and its conduction-band bottom 0.17 eV above r²SCAN's, whose gap is 2.12 eV with the supercell's settings. Unless it is said below, a deep level stays put while those edges move, so its depth changes by that edge's shift.", "With r²SCAN, VASP also relaxed the states that are stable or nearly so in a larger supercell, of 96 atoms whose images lie 14.1 Å apart, and corrected them likewise. That changed their energies by −0.09 eV at +4, −0.04 eV at +3, 0.00 eV at +2 and −0.03 eV at +1. The results include those changes, while the structures and the relaxation that follows a capture are the first cell's. Any other charge takes the change of the nearest one that was repeated. Counting from the valence-band top, the first cell alone gave (+4/+3) at 0.20 eV; (+3/+2) at 0.34 eV; (+2/+1) at 1.61 eV; (+1/0) not settled.", "The level (+1/0) isn't given: a further electron may well be held like the one before it, but this method can't show how deeply. It isn't known whether the defect can turn negative.", "At a charge of +4, it has 4 Se at 2.40 Å. At a charge of +3, with one unpaired electron and 97% of the atoms' spin on one Ti, it has 4 Se at 2.48 Å. At a charge of +2, with two unpaired electrons and 93% of the atoms' spin on one Ti, it has 6 Se at 2.72 to 2.87 Å, 3 Zn at 2.74 to 2.77 Å and 1 Mg at 2.85 Å. At a charge of +1, with three unpaired electrons and 86% of the atoms' spin on one Ti, it has 3 Zn at 2.68 Å, 6 Se at 2.81 to 2.90 Å and 1 Mg at 2.83 Å.", "These energies put the crystal 14 meV per atom above its competing phases of other formulas, which is within the functional's error, so it is taken as level with them, which narrows the chemical potentials' range or fixes them. From its element at 0 K, whatever else that would form, it costs 0.95 eV less.", "At a charge of +1 the defect can capture a hole from the valence-band top, which frees 1.58 eV. The atoms then move, by 2.1 amu^½ Å in mass-weighted distance, and give 0.30 eV to phonons, so the emission peaks at 1.28 eV. Of that relaxation, 0.11 eV is the correction for the cell's size, mostly for the ions' polarisation beyond it. The motion and its forces are only those within the cell. By the forces that set off that motion, the phonons' mean energy is 25 meV, and so the Huang–Rhys factor is 12. That makes the band 0.20 eV wide at half its height in the cold, and 0.30 eV at 300 K. The two states' parabolas cross 1.4 eV up, which is the classical barrier to capture without light. Any error in HSE06's gap passes into these energies. Stiff modes rule the phonons' mean energy, so the Huang–Rhys factor is a lower bound. This isn't the light of a transition within Ti's own d or f shells, which wasn't calculated. In our tests of an earlier version of this method in GaN, emission peaks were 0.15 to 0.9 eV too low, or 4 to 26% of its gap.", "Where Ti has a partly filled d or f shell, its levels are less sure, since r²SCAN misplaces such a shell. That near the valence-band top, and at so high a charge, (+4/+3) may not lie in the gap at all, given the error of the correction for the cell's size.", "These further numbers aren't settled. By r²SCAN's own states, at +4, +3, +2, +1, 0, −1 and −2, (+1/0) lies 0.46 eV inside the conduction band.", "These numbers aren't settled, and are only for information. With the Fermi level at the valence-band top, the formation energy came out at 3.40 eV or less at a charge of 0. A bound isn't a run's energy, but that of the next charge with a weakly bound carrier added.", "With the Fermi level at the valence-band top, the formation energy is 7.02 eV at a charge of −1 and 10.50 eV at −2. By these runs those charges are never stable, and in a larger cell the defect may not keep them.", "With the Fermi level less than 0.39 eV above the valence-band top its energy is below zero, so it would form until it had pushed the Fermi level back.", "The size correction reaches 3.5 eV in the first supercell, so the energy at a charge of +4 and +3 is less sure. The level (+4/+3) lies inside r²SCAN's own valence band, and would leave the gap if it moved with that edge to HSE06's. The charge +3 is stable by only 0.06 eV, which is within this method's error, so it may not be stable at all. HSE06 often makes so wide a gap too narrow, by a few tenths of an eV or, in the widest, by over 2 eV, so levels may lie further from one edge or both than is given, and one just inside the true gap may be missed. The edges' error also passes into the formation energies of charged states, and of those with a shallow or localised carrier.", "The chemical potentials rest on energies at 0 K in r²SCAN, by our DFT code, of the elements, the host and any competing phases, each relaxed within its symmetry and searched for lower magnetic states in small cells. Those phases were picked from lists of known and predicted crystals by earlier calculations and learned potentials' estimates, so one may have been missed. Unmeasured cells that seem to be only the host with a little of the guest weren't counted."], "on HSE06": ["Our DFT code then relaxed the perfect cell and nine of the defect's structures in HSE06, on the same lattice. The perfect cell's atoms hardly moved. The valence-band top and the gap of 2.64 eV are HSE06's by our DFT code for the crystal's own cell, whose atoms were relaxed likewise, but on a k-mesh and with its symmetry kept. That hardly changed the gap.", "At each structure's end our DFT code searched for a lower electronic state, with the net spin free. The atoms were held in that search, so it can miss a state that is lower only once they have moved. For the states that count it found none more than 0.03 eV lower.", "At a charge of 0 the defect was also relaxed from the structure and spin that it has in DD-RSH-CAM, which gave no clearly lower state that it holds tightly.", "With r²SCAN, VASP also relaxed the states that are stable or nearly so in a larger supercell, of 96 atoms whose images lie 14.1 Å apart, and corrected them likewise. That changed their energies by −0.09 eV at +4, −0.04 eV at +3, 0.00 eV at +2 and −0.03 eV at +1. HSE06 wasn't run in that cell, and its energies at those charges are given the same changes. Any other charge takes the change of the nearest one that was repeated.", "It isn't known whether the defect can turn negative.", "Counting from the valence-band top, the study from r²SCAN's energies, in the same gap, has (+4/+3) at 0.26 eV; (+3/+2) at 0.38 eV; (+2/+1) at 1.58 eV; (+1/0) not settled.", "At a charge of +3, with one unpaired electron and 85% of the atoms' spin on one Ti, it has 4 Se at 2.47 Å. At a charge of +2, with two unpaired electrons and 82% of the atoms' spin on one Ti, it has 6 Se at 2.72 to 2.84 Å, 3 Zn at 2.77 to 2.79 Å and 1 Mg at 2.86 Å. At a charge of +1, with three unpaired electrons and 71% of the atoms' spin on one Ti, it has 3 Zn at 2.70 Å, 6 Se at 2.78 to 2.86 Å and 1 Mg at 2.84 Å.", "The defect's own relaxation in HSE06 gained 0.01 eV at +4, 0.01 eV at +3, 0.02 eV at +2, 0.02 eV at +1, 0.07 eV at 0, 0.03 eV at −1 and 0.04 eV at −2.", "The atoms then move, by 1.9 amu^½ Å in mass-weighted distance, and give 0.26 eV to phonons, so the emission peaks at 1.50 eV. Of that relaxation, 0.12 eV is the correction for the cell's size, mostly for the ions' polarisation beyond it. The motion and its forces are only those within the cell. By the forces that set off that motion, the phonons' mean energy is 28 meV, and so the Huang–Rhys factor is 9.4. That makes the band 0.20 eV wide at half its height in the cold, and 0.29 eV at 300 K. The two states' parabolas cross 2.1 eV up, which is the classical barrier to capture without light. Any error in HSE06's gap passes into these energies. Stiff modes rule the phonons' mean energy, so the Huang–Rhys factor is a lower bound. This isn't the light of a transition within Ti's own d or f shells, which wasn't calculated. This hybrid's light, as it's calculated here, wasn't checked against measurement.", "Where Ti has a partly filled d or f shell, its levels are less sure, since its starting structures and spins come from semilocal functionals, and a hybrid too can misplace such a shell. That near the valence-band top, and at so high a charge, (+3/+2) may not lie in the gap at all, given the error of the correction for the cell's size.", "These further numbers aren't settled. By HSE06's own states, at +4, +3, +2, +1, 0, −1 and −2, (+1/0) lies 0.57 eV inside the conduction band.", "HSE06 often makes so wide a gap too narrow, by a few tenths of an eV or, in the widest, by over 2 eV, so levels may lie further from one edge or both than is given, and one just inside the true gap may be missed."], "on DD-RSH-CAM": ["Our DFT code then relaxed the perfect cell and nine of the defect's structures in DD-RSH-CAM, on the same lattice. The perfect cell's atoms moved by up to 0.02 Å, which gained 0.03 eV, and the defect's structures were given the same moves beforehand. The valence-band top and the gap of 3.37 eV are DD-RSH-CAM's by our DFT code for the crystal's own cell, whose atoms were relaxed likewise, but on a k-mesh and with its symmetry kept. That widened the gap by 0.01 eV. DD-RSH-CAM's share of exact exchange falls from 100% at short range to 17% at long range, which is the inverse of the crystal's electronic permittivity, and is half way between at 0.4 Å.", "At each structure's end our DFT code searched for a lower electronic state, with the net spin free. The atoms were held in that search, so it can miss a state that is lower only once they have moved. For the states that count it found none more than 0.03 eV lower.", "With r²SCAN, VASP also relaxed the states that are stable or nearly so in a larger supercell, of 96 atoms whose images lie 14.1 Å apart, and corrected them likewise. That changed their energies by −0.09 eV at +4, −0.04 eV at +3, 0.00 eV at +2 and −0.03 eV at +1. DD-RSH-CAM wasn't run in that cell, and its energies at those charges are given the same changes. Any other charge takes the change of the nearest one that was repeated.", "As the Fermi level rises through the gap, the defect's charge goes from +3 to +2, then +1, then 0. (+3/+2) lies 0.30 eV above the valence-band top and 3.07 eV below the conduction-band bottom. (+2/+1) lies 2.36 eV above the valence-band top and 1.01 eV below the conduction-band bottom. (+1/0) isn't settled: at a charge of 0, a further electron may well be held like the one before it, but this method can't show by how much. It isn't known whether the defect can turn negative.", "Counting from the valence-band top, the study from r²SCAN's energies, in HSE06's gap of 2.6 eV, has (+4/+3) at 0.26 eV; (+3/+2) at 0.38 eV; (+2/+1) at 1.58 eV; (+1/0) not settled. That puts (+4/+3) 2.38 eV, (+3/+2) 2.26 eV and (+2/+1) 1.06 eV below HSE06's conduction-band bottom.", "At a charge of +3, with one unpaired electron and 87% of the atoms' spin on one Ti, it has 4 Se at 2.46 Å. At a charge of +2, with two unpaired electrons and 84% of the atoms' spin on one Ti, it has 6 Se at 2.73 to 2.82 Å, 3 Zn at 2.80 Å and 1 Mg at 2.85 Å. At a charge of +1, with three unpaired electrons and 73% of the atoms' spin on one Ti, it has 3 Zn at 2.71 Å, 6 Se at 2.79 to 2.85 Å and 1 Mg at 2.80 Å.", "The defect's own relaxation in DD-RSH-CAM gained 0.03 eV at +4, 0.03 eV at +3, 0.04 eV at +2, 0.03 eV at +1, 0.16 eV at 0, 0.17 eV at −1 and 0.11 eV at −2.", "At a charge of +1 the defect can capture a hole from the valence-band top, which frees 2.36 eV. The atoms then move, by 2.2 amu^½ Å in mass-weighted distance, and give 0.30 eV to phonons, so the emission peaks at 2.06 eV. Of that relaxation, 0.12 eV is the correction for the cell's size, mostly for the ions' polarisation beyond it. The motion and its forces are only those within the cell. By the forces that set off that motion, the phonons' mean energy is 28 meV, and so the Huang–Rhys factor is 11. That makes the band 0.22 eV wide at half its height in the cold, and 0.31 eV at 300 K. The two states' parabolas cross 3.5 eV up, which is the classical barrier to capture without light. Any error in DD-RSH-CAM's gap passes into these energies. Stiff modes rule the phonons' mean energy, so the Huang–Rhys factor is a lower bound. This isn't the light of a transition within Ti's own d or f shells, which wasn't calculated. This hybrid's light, as it's calculated here, wasn't checked against measurement.", "Where Ti has a partly filled d or f shell, its levels are less sure, since its starting structures and spins come from semilocal functionals, and a hybrid too can misplace such a shell.", "These further numbers aren't settled. By DD-RSH-CAM's own states, at +4, +3, +2, +1, 0, −1 and −2, (+1/0) lies 0.38 eV inside the conduction band."]}, "run_times": ["HSE06 single point, with a search for lower states, in our DFT code, 2 runs (48 to 49 atoms): 203 to 863 s each on 8 vCPUs (AMD EPYC, Intel Xeon).", "HSE06 relaxation, with a search for lower states, in our DFT code, 10 runs (48 to 49 atoms): 72 to 2,339 s each on 8 vCPUs (AMD EPYC, Intel Xeon).", "HSE06 band edges of the host in our DFT code, 2 runs (8 atoms): 8 to 10 s each on 16 vCPUs (AMD EPYC).", "HSE06 relaxation of the host's own cell in our DFT code (8 atoms): 14 s on 8 vCPUs (AMD EPYC).", "DD-RSH-CAM single point, with a search for lower states, in our DFT code, 2 runs (48 to 49 atoms): 267 to 831 s each on 8 vCPUs (AMD EPYC).", "DD-RSH-CAM relaxation, with a search for lower states, in our DFT code, 11 runs (48 to 49 atoms): 170 to 3,292 s each on 8 vCPUs (AMD EPYC, Intel Xeon).", "DD-RSH-CAM band edges of the host in our DFT code, 2 runs (8 atoms): 12 to 16 s each on 16 vCPUs (AMD EPYC).", "DD-RSH-CAM relaxation of the host's own cell in our DFT code (8 atoms): 32 s on 8 vCPUs (Intel Xeon).", "HSE06 single point of a reference in our DFT code (2 atoms): 21 s on 8 vCPUs (AMD EPYC).", "r²SCAN single point, with a search for lower states, in our DFT code, 5 runs (48 to 49 atoms): 40 to 518 s each on 8 vCPUs (AMD EPYC, Intel Xeon).", "r²SCAN single point of a reference in our DFT code (2 atoms): 6 s on 8 vCPUs (AMD EPYC).", "G₀W₀ of the host in our DFT code (8 atoms): 21 s on 16 vCPUs (Intel Xeon).", "G₀W₀ of a doped supercell in our DFT code (49 atoms): 47 s on 16 vCPUs (AMD EPYC)."]}